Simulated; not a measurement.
{"formula": "Ca7Ge6", "space_group": "Pnma", "property": "plasma frequency and Fermi velocity", "method": {"name": "r²SCAN", "program": "The DFT code and BoltzTraP2 26.3.1", "known_error": "In our tests on 28 metals, its plasma frequencies missed the measured ones by 13% in the median and were mostly too high, most of all in the magnets Fe and FeSn, at 1.7 and 2.6 times the measured."}, "notes": ["The sums over the Fermi surface are at 300 K, without spin–orbit coupling. The plasma frequency is Drude's, unscreened. All electrons are taken to have one mean free path λ, which isn't calculated. Correlations that make electrons heavier are left out.", "These are the figures of the magnetic order that is given, and can change much with that order."], "caution": "Some of these results are doubtful; see the notes after them.", "structure": {"cell": {"a": 7.386, "b": 22.338, "c": 8.07}, "sites": [["Ca", "4c", 0.186, 0.25, 0.0173], ["Ca", "8d", 0.0175, 0.1627, 0.6786], ["Ca", "8d", 0.1453, 0.6437, 0.8169], ["Ca", "8d", 0.1651, 0.5183, 0.1788], ["Ge", "4c", 0.078, 0.25, 0.3769], ["Ge", "4c", 0.3102, 0.25, 0.6039], ["Ge", "8d", 0.0036, 0.5544, 0.5402], ["Ge", "8d", 0.1851, 0.0976, 0.9722]], "relaxed_in": "r²SCAN", "starting_structure": "a measured one from the Crystallography Open Database"}, "values": {"plasma_frequency_eV": 1.28, "rms_fermi_velocity_1e5_m_per_s": 1.99, "resistivity_times_mean_free_path_1e-16_ohm_m2": 64.2, "lowest_plasma_frequency_eV": 0.99, "highest_plasma_frequency_eV": 1.55, "resistivity_times_mean_free_path_along_best_axis_1e-16_ohm_m2": 43.6, "resistivity_times_mean_free_path_along_worst_axis_1e-16_ohm_m2": 102, "spin_polarisation_of_current_percent": -22}, "ground_state": {"method": "r²SCAN", "program": "dft", "energy_above_hull_meV_per_atom": 14, "magnetic_order": "ferromagnetic", "kind_of_order_is_decided_in_this_method": false}, "notes_on_the_results": {"notes": ["The plasma frequency is 1.55 eV along a, 1.24 along c and 0.99 along b, with a root mean square of 1.28.", "The resistivity times λ is 43.6 × 10⁻¹⁶ Ω m² along a, 71.3 along c and 102 along b, with a harmonic mean of 64.2.", "The mean plasma frequency is 0.80 eV for the majority spin and 1.00 eV for the minority spin, which add in squares. In these sums the two spins have 0.13 and 0.27 states per eV and atom, with root-mean-square velocities of 2.16 and 1.90 × 10⁵ m/s. With one relaxation time, the current's spin polarisation is 22%, in favour of the minority spin.", "A check of the slopes at some points suggests that the interpolation makes the plasma frequency about 6% too low.", "The remaining notes are on the crystal's structure and ground state.", "The magnetic order is undecided, since a rougher run with opposed spins, which are slight within the atomic spheres, ended near or below parallel spins and wasn't followed up. DFT often gives a metal weak moments that the real one lacks, so this one's may not be real."]}, "run_times": {"this_property": ["r²SCAN single point with band energies, 15 runs (52 atoms, 72 k-points, spin-polarised): from 2.5 min (bands at 22 k-points) to 16 min (bands at 351 k-points) on 16 vCPUs (AMD EPYC), summing to 2.7 h.", "BoltzTraP2, band interpolation and Boltzmann transport, 6 runs (52 atoms): from 3 s (28 bands, 90 irreducible k-points) to 34 s (30 bands, 1,404 irreducible k-points) on 4 vCPUs (AMD EPYC), summing to 58 s.", "Together these used 44 vCPU-hours."]}}